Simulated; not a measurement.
{"formula": "Re2O4Cl5", "space_group": "P1", "property": "effective masses", "method": {"name": "r²SCAN+rVV10 without spin–orbit coupling or phonons, as the bare bands' conductivity masses, averaged over each edge's carriers at 300 K", "program": "The DFT code and BoltzTraP2 26.3.1"}, "notes": ["A carrier's mass is the harmonic mean over directions.", "The distance to the next band is the least at one k-point, among the states within 0.1 eV of the edge.", "A density-of-states mass is that of one band with both spins which would hold as many carriers.", "Spin–orbit coupling on its heavy atoms can change the masses markedly.", "The moments are held in their order, which a real crystal may have lost at 300 K. Another order, even of nearly the same energy, can halve or double a heavy mass.", "Values are capped at 50 mₑ. A heavier mass is only rough, and the interpolation's noise can make it far too light.", "Coordinates of k are in the reciprocal axes of the conventional cell.", "The remaining notes are on the crystal's structure and ground state.", "r²SCAN+rVV10 can choose the wrong magnetic order, or give one to a crystal that really has none."], "caution": "Some of these results are doubtful; see the notes after them.", "values": {"electron_mass_mₑ": 14, "electron_masses_by_direction_mₑ": {"at 14° from [101]": 7.5, "at 22° from [1−1−1]": 17, "at 28° from [110]": "over 50"}, "electron_density_of_states_mass_mₑ": 6.8, "effective_density_of_conduction_states_at_300_K_per_cm3": 4.5e+20, "conduction_bottom_at": "zone-boundary point k = (0.5, 0, 0.5)", "distance_to_the_next_conduction_band_of_its_spin_eV": 0.56, "distance_to_the_conduction_bottom_of_the_other_spin_eV": 0.48, "hole_mass_mₑ": 18, "hole_masses_by_direction_mₑ": {"at 8° from c": 8.4, "at 8° from [1−10]": 26, "at 23° from [110]": "over 50"}, "hole_density_of_states_mass_mₑ": 11, "effective_density_of_valence_states_at_300_K_per_cm3": 9.6e+20, "valence_top_at": "near k = (−0.29, 0.44, 0.05)", "distance_to_the_next_valence_band_of_its_spin_eV": 0.92, "distance_to_the_valence_top_of_the_other_spin_eV": 0.8}, "structure": {"cell": {"a": 5.776, "b": 5.838, "c": 7.603, "alpha": 70.55, "beta": 80.14, "gamma": 86.19}, "sites": [["Re", "1a", 0, 0, 0], ["Re", "1a", 0.3357, 0.4797, 0.5611], ["O", "1a", 0.0886, 0.5588, 0.4629], ["O", "1a", 0.2623, 0.299, 0.7935], ["O", "1a", 0.4683, 0.7333, 0.5523], ["O", "1a", 0.814, 0.7908, 0.1465], ["Cl", "1a", 0.1292, 0.1473, 0.209], ["Cl", "1a", 0.3409, 0.7778, 0.9923], ["Cl", "1a", 0.5779, 0.2847, 0.4046], ["Cl", "1a", 0.7539, 0.3314, 0.9267], ["Cl", "1a", 0.9595, 0.9533, 0.7173]], "relaxed_in": "r²SCAN+rVV10", "starting_structure": "a calculated one from the Materials Project"}, "ground_state": {"method": "r²SCAN+rVV10", "program": "dft", "energy_above_hull_meV_per_atom": 6, "magnetic_order": "ferromagnetic", "kind_of_order_is_decided_in_this_method": false}, "notes_on_the_results": {"notes": ["Electrons, whose edge lies at the zone-boundary point k = (0.5, 0, 0.5): 7.50 mₑ at 14° from [101], 17.0 at 22° from [1−1−1] and 67 at 28° from [110], with a harmonic mean of 14.5. Their density-of-states mass, that of one band with both spins which would hold as many carriers as all their valleys do, is 6.83 mₑ. At the edge's own wavevector, the next band of its spin lies 0.75 eV higher. Among the states within 0.1 eV of the edge, that vertical distance falls to about 0.56 eV. The other spin's edge lies about 0.48 eV higher.", "Holes, whose edge lies at a point near k = (−0.29, 0.44, 0.05): 8.44 mₑ at 8° from c, 25.8 at 8° from [1−10] and 72 at 23° from [110], with a harmonic mean of 17.5. Their density-of-states mass, that of one band with both spins which would hold as many carriers as all their valleys do, is 11.3 mₑ. At the edge's own wavevector, the next band of its spin lies 1.06 eV lower. Among the states within 0.1 eV of the edge, that vertical distance falls to about 0.92 eV. The other spin's edge lies about 0.80 eV lower.", "The gap of these bands, 1.21 eV, is well under HSE06's, 2.23, so their edges may be other states than the real ones, or have other shapes.", "The remaining notes are on the crystal's structure and ground state.", "The magnetic order is undecided, since the lowest states are too close to rank with confidence.", "The gap depends on the order: in r²SCAN+rVV10 and on the same k-points, another state, with opposed spins and no net moment, has a gap that is 0.06 eV wider.", "Where a spin is spread over several atoms, as here, the gap in r²SCAN+rVV10 was typically about half of HSE06's in our tests."], "on_the_method": {"known_error": "We have no test on magnets or on crystals of molecules or on bands as narrow as its electrons' and holes', whose masses depend strongly on the functional, and whose real carriers often hop as small polarons."}}, "run_times": {"this_property": ["r²SCAN+rVV10 single point with band energies, 5 runs (11 atoms, 196 k-points, spin-polarised): from 23 s (bands at 1 k-point) to 49 s (bands at 320 k-points) on 16 vCPUs (AMD EPYC), summing to 3.3 min.", "BoltzTraP2, band interpolation and Boltzmann transport (11 atoms, 3 bands, 385 irreducible k-points): 3 s on 4 vCPUs (AMD EPYC).", "Together these used 53 vCPU-minutes."]}}